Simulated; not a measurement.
{"formula": "Cs2CuMnI6", "space_group": "I4/mmm", "property": "refractive index and optical absorption", "method": {"name": "r²SCAN+U+rVV10 by independent particles, moved to HSE06's gap, without excitons, local fields, phonons or spin–orbit coupling", "program": "dft", "known_error": "In our test on PbTe, whose gap spin–orbit coupling nearly closes, this method falsely made it a solar cell of 28% efficiency."}, "notes": ["In a magnet one shift for all transitions is crude, and those within an ion's own shell, which colour many such crystals, are missing. If p, d or f levels of I form a band edge, spin–orbit coupling mixes them, which can shrink the spread between polarisations.", "Spin–orbit coupling, which is left out, may change the gap and this spectrum.", "HSE06 can hold up moments and open a false gap in a compound that is really a metal, as many with one d electron or a mixed valence are.", "The onsets share the error of HSE06's gap. In our tests on 44 magnetic insulators of 3d metals, HSE06 missed the measured gap, mostly an edge of absorption, by 0.7 eV on average, and was usually too wide.", "Coordinates of k are in the reciprocal axes of the conventional cell.", "The remaining notes are on the crystal's structure and ground state.", "r²SCAN binds monovalent Cu in halides too weakly against divalent Cu and the metal, by 0.3 to 0.5 eV for each Cu atom in our tests against measurement. So it makes the real CuCl, CuBr and CuI unstable, and halides with less Cu too stable.", "The ground state's two gaps alone don't show whether spin–orbit coupling has inverted the bands.", "In our tests on five chlorides and bromides, the gap in r²SCAN with a U was up to 1.5 eV too narrow.", "With spin–orbit coupling a gap in r²SCAN+U+rVV10 is usually too narrow, unless the bands are inverted, so it needn't be nearer the real one than the gap without.", "r²SCAN+U+rVV10 can choose the wrong magnetic order, or give one to a crystal that really has none."], "caution": "Some of these results are doubtful; see the notes after them.", "structure": {"cell": {"a": 7.974, "c": 11.856}, "sites": [["Cs", "4d", 0, 0.5, 0.25], ["Cu", "2a", 0, 0, 0], ["Mn", "2b", 0, 0, 0.5], ["I", "4e", 0, 0, 0.2699], ["I", "8h", 0.2368, 0.2368, 0]], "relaxed_in": "r²SCAN+U+rVV10 (U = 1.7 eV on Mn)", "starting_structure": "a calculated one from the Alexandria database"}, "values": {"refractive_index_at_long_wavelengths": 2.92, "electronic_permittivity": 8.52, "refractive_index_at_589_nm": 1.77, "refractive_index_at_589_nm_by_polarisation": {"across c": 1.61, "along c": 2.04}, "birefringence_at_long_wavelengths": 0.73, "birefringence_at_589_nm": 0.428, "abbe_number": null, "onset_of_direct_absorption_at_1_per_μm_eV": 0.88, "onset_above_band_gap_eV": 0.17, "onset_of_direct_absorption_at_10_per_μm_eV": 0.96, "direct_absorption_at_589_nm_per_μm": 4.9, "efficiency_of_an_ideal_solar_cell_0.5_μm_thick_by_direct_absorption_percent": 20.7}, "ground_state": {"method": "r²SCAN+U+rVV10", "program": "dft", "energy_above_hull_meV_per_atom": 44, "magnetic_order": "ferrimagnetic"}, "notes_on_the_results": {"notes": ["Spin–orbit coupling takes much of r²SCAN+U+rVV10's gap, so this spectrum, which lacks it, may be far from the real one.", "Every transition is moved up by 0.40 eV, which makes the least direct gap 0.88 eV, as in HSE06. The band gap in HSE06 is 0.71 eV, and without phonons nothing is absorbed between the two.", "The transition across r²SCAN+U+rVV10's least direct gap, at a point near k = (0.4, 0, 0), is allowed: its Kane energy 2|p|²/m is 1.20 eV, as a mean over polarisations (1.8 across c and 0.00 along c).", "Some polarisation reaches 1 per μm at 0.88 eV, and at 1.08 eV all of them do, a spread of 0.20 eV. By axis, it is first reached at 0.88 eV across c and 1.08 eV along c.", "Up to 8 eV, the mean ε₂, smoothed by 0.1 eV, has peaks of 13 at 1.2 eV, 1.4 at 2.7 eV, 2.5 at 4.1 eV and 6.9 at 7.1 eV.", "Light of 589 nm lies above the direct gap, so the index there is the real part of a complex one, which we haven't tested and which can change fast with the wavelength. The mean index rises by 0.7279 from 656 to 486 nm, for an Abbe number of 1.1, which doesn't count, since the crystal absorbs at or near those wavelengths.", "Sunlight (AM1.5G) offers 60.0 mA/cm² above the band gap of 0.71 eV, of which a film 500 nm thick on a mirror, with no reflection at its front, absorbs 52.0 by direct transitions. With only the radiative loss of a perfect absorber with that gap, a film's efficiency would be 20.7%.", "The remaining notes are on the crystal's structure and ground state.", "The crystal's relaxation moved far from the starting structure."]}, "run_times": {"this_property": ["HSE06 single point with band energies, 3 runs (10 atoms, 3×3×3 k-mesh, bands at 7 k-points, spin-polarised): 79 to 90 s each on 16 vCPUs (Intel Xeon), summing to 4.3 min.", "PBEsol+U single point, 2 runs (10 atoms, 2×2×2 k-mesh, spin-polarised): 11 to 19 s each on 4 vCPUs (Intel Xeon).", "PBEsol+U search for the lowest filling of the orbitals (10 atoms, 2×2×2 k-mesh, spin-polarised, light settings): 15 s on 4 vCPUs (Intel Xeon).", "r²SCAN+U+rVV10 single point with independent-particle optics, 2 runs (10 atoms, 5×5×5 k-mesh, spin-polarised): 28 s (1 k-point for the optics, 20 empty bands) and 12 min (69 empty bands, k·p interpolation between the k-points) on 16 vCPUs.", "Together these used 4.4 vCPU-hours."]}}